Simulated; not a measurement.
{"formula": "Ba6PN2F3", "space_group": "C2/m", "property": "Bader charges", "method": {"name": "r²SCAN+rVV10, with Bader's analysis of the density", "program": "our DFT code", "known_error": "In our tests on over 100 crystals, our DFT code's and VASP's mean charges of an element differed by 0.01 e in the median, and by about 0.3 e at most, in perchlorates, where our DFT code's match a calculation with all the electrons."}, "notes": ["Sites are numbered by element in the order of the structure's list, and are given only where an element's atoms differ by 0.05 e or more.", "A Bader charge is not an oxidation state: in a salt it's usually smaller, and in an alloy it also counts how the atoms share the space.", "Our own script averages the atoms' charges, and gives any maximum of the density on a bond between two like atoms of a non-metal or metalloid to those atoms.", "The remaining notes are on the crystal's structure and ground state.", "The gap in r²SCAN+rVV10 is typically 20 to 30% too narrow, by our tests."], "values": {"mean_charges_e": {"Ba": 1.37, "P": -1.83, "N": -1.84, "F": -0.9}, "charges_of_unlike_sites_e": {"Ba1": 1.4, "Ba2": 1.35}, "mean_basin_volumes_Å3": {"Ba": 27.3, "P": 37.6, "N": 20.6, "F": 17.0}}, "structure": {"cell": {"a": 7.175, "b": 12.469, "c": 7.025, "beta": 110.8}, "sites": [["Ba", "4i", 0.281, 0, 0.7531], ["Ba", "8j", 0.2325, 0.3162, 0.7658], ["P", "2a", 0, 0, 0], ["N", "4g", 0, 0.3313, 0], ["F", "2d", 0, 0.5, 0.5], ["F", "4h", 0, 0.1622, 0.5]], "relaxed_in": "r²SCAN+rVV10", "starting_structure": "a calculated one from the Alexandria database"}, "ground_state": {"method": "r²SCAN+rVV10", "program": "our DFT code", "energy_above_hull_meV_per_atom": 61, "magnetic_order": "none"}, "run_times": {"this_property": ["Our DFT code, r²SCAN+rVV10 single point with Bader charges (12 atoms, 135 k-points): 13 s on 16 vCPUs (AMD EPYC)."]}}